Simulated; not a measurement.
{"formula": "C10H18CaCl2N2O4", "space_group": "P2_1/c", "property": "band gap under pressure", "method": {"name": "r²SCAN+rVV10, from cells of slightly less and more volume with the shape and atoms relaxed, at 0 K", "program": "dft", "known_error": "In our tests of r²SCAN on nine mostly stiff crystals without moments, the gap's dE/d ln V was on average 1.0 eV from the measured one and its dE/dP 7 meV per GPa, though a soft crystal's error per GPa can be many times that."}, "notes": ["Its molecules, chains or layers are only weakly bound to one another, so the modulus, and any slope per GPa, is rough.", "The remaining notes are on the crystal's structure and ground state.", "The gap in r²SCAN+rVV10 is typically 20 to 30% too narrow, by our tests."], "caution": "Some of these results are doubtful; see the notes after them.", "values": {"gap_slope_with_pressure_meV_per_GPa": 45.2, "gap_slope_with_log_volume_eV": -0.97, "least_direct_gap_slope_with_log_volume_eV": -0.82, "hydrostatic_bulk_modulus_GPa": 21.5}, "structure": {"cell": {"a": 10.581, "b": 9.197, "c": 7.417, "beta": 107.44}, "sites": [["Ca", "2a", 0, 0, 0], ["C", "4e", 0.0906, 0.1393, 0.633], ["C", "4e", 0.2011, 0.1018, 0.5473], ["C", "4e", 0.3306, 0.1812, 0.6454], ["C", "4e", 0.3755, 0.5686, 0.2077], ["C", "4e", 0.3998, 0.078, 0.8053], ["O", "4e", 0.0477, 0.2335, 0.1085], ["O", "4e", 0.052, 0.0404, 0.7212], ["N", "4e", 0.2355, 0.5571, 0.0784], ["H", "4e", 0.1648, 0.1224, 0.396], ["H", "4e", 0.1698, 0.6032, 0.1396], ["H", "4e", 0.2261, 0.606, 0.9493], ["H", "4e", 0.3119, 0.2097, 0.1895], ["H", "4e", 0.3533, 0.0802, 0.9185], ["H", "4e", 0.3896, 0.1914, 0.5477], ["H", "4e", 0.3818, 0.6623, 0.2991], ["H", "4e", 0.4394, 0.585, 0.1181], ["H", "4e", 0.5054, 0.1001, 0.8635], ["Cl", "4e", 0.2551, 0.5877, 0.6718]], "relaxed_in": "r²SCAN+rVV10", "starting_structure": "a measured one from the Crystallography Open Database"}, "ground_state": {"method": "r²SCAN+rVV10", "program": "dft", "energy_above_hull_meV_per_atom": 113, "band_gap_eV": 5.5, "magnetic_order": "none"}, "notes_on_the_results": {"notes": ["With 2% less and more volume (steps of 0.02 in ln V), and the shape and atoms relaxed, the pressure changes by +0.47 and −0.39 GPa, which is a bulk modulus of 21.5 GPa. Each 1% of volume changes a by 0.41%, b by 0.27% and c by 0.34%, and the angles too.", "The r²SCAN+rVV10 gap changes by +18 meV when squeezed and by −21 meV when stretched, so dE/d ln V is −0.97 eV and dE/dP is 45.2 meV per GPa.", "The least direct gap changes by +16 meV when squeezed and by −17 meV when stretched, so its dE/d ln V is −0.82 eV and its dE/dP is 38.3 meV per GPa.", "A slope of under 1 eV in the volume is within the method's error, so even its sign is unsure."]}, "run_times": {"this_property": ["r²SCAN+rVV10 relaxation in a fixed cell, 9 runs (74 atoms, 60 k-points): from 14 s (1 step) to 4.5 min (8 steps) on 16 vCPUs, summing to 14 min.", "r²SCAN+rVV10 single point with band energies, 3 runs (74 atoms, bands at 43 k-points): from 32 s to 1.7 min (both of those: 20 k-points) on 16 vCPUs (Intel Xeon), summing to 3.0 min.", "Together these used 4.7 vCPU-hours."]}}